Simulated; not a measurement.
{"material": "amorphous Si₉₅Mg₅ oxynitride with 15% N", "family": "silicate, aluminate and oxynitride glasses", "design": {"Al": 0, "Mg": 5, "Sr": 0, "La": 0, "Y": 0, "Sc": 0, "Ta": 0, "Ti": 0, "nitrogen": 15}, "nominal_atomic_percent": {"Si": 33.76, "Mg": 1.78, "O": 54.79, "N": 9.67}, "method": "A learned potential (a NEP fitted to r²SCAN) cooled 16 melts of about 398 atoms from 4215 K at 7 K/ps in LAMMPS. Anions were kept from pairing in the melts, and any percentage of N in the name is of the anions. The densities and neighbours are the potential's, at 300 K, over the 16 that stayed amorphous. The mean coordination counts the anions around a cation, which lie within 2.7 Å of Mg and 2.1 Å of Si, or 0.1 Å more for nitrogen. The neighbours are counted in the same way. The rest are means over small cells, which the potential quenched faster. r²SCAN in the DFT code relaxed the atoms without spin, in a cell whose volume the potential had set, and HSE06 was run on the result. A gap lies between a cell's highest filled and lowest empty levels at Γ, so tail and defect states count. The formation energy is from the elements' crystals and O₂ and N₂ molecules, with no correction. The quench is many orders of magnitude faster than any real melt's, and the glass has no hydrogen or pores, so a deposited film may be denser or lighter. This composition may crystallise, unmix or lose nitrogen when it is really melted.", "check_against_measurements": {"summary": "This method's density was compared with 56 measurements on bulk silicate, aluminate and oxynitride glasses, of which 23 were new after the potential's last refit. It was 4% low on average and 11% low at worst, in the only glass with Ta, and a change between two glasses was off by 3.7% (root mean square). Only one glass had Ti, and every one with nitrogen also had Mg, Sr, Sc, Y or La. The number density is the same quantity over the known mean mass, so it has the same errors. No deposited film was compared, and nor was any gap, formation energy or coordination number.", "properties": {"density": {"bar": "met", "least_change_taken_as_resolved": "8%"}, "number density": {"bar": "met", "least_change_taken_as_resolved": "8%"}}}, "density_g_per_cm3": {"mean": 2.403, "standard_error": 0.007}, "atoms_per_nm3": {"mean": 72.23, "standard_error": 0.223}, "mean_coordination": {"mean": 4.018, "standard_error": 0.004}, "formation_energy_ev_per_atom": {"mean": -2.554, "standard_error": 0.008}, "r2scan_gap_ev": {"mean": 3.602, "standard_error": 0.251}, "hse06_gap_ev": {"mean": 4.548, "standard_error": 0.264}, "each_glass_density_g_per_cm3": [2.415, 2.372, 2.418, 2.367, 2.384, 2.406, 2.444, 2.415, 2.449, 2.392, 2.421, 2.399, 2.43, 2.333, 2.389, 2.411], "neighbours": {"Mg": {"O": {"number": 3.522, "distance_angstrom": 2.119}, "N": {"number": 0.867, "distance_angstrom": 2.122}}, "Si": {"O": {"number": 3.191, "distance_angstrom": 1.631}, "N": {"number": 0.807, "distance_angstrom": 1.732}}}, "small_cells": {"asked": 6, "relaxed": 6, "with_hse06": 6, "whose_relaxation_ended_early": 0, "with_crystalline_order": 0}, "run_times": ["a learned potential's quench at 7 K/ps in LAMMPS, 4 melts to a run, 4 runs (397 to 402 atoms): 2,982 to 3,090 s each on 4 vCPUs (AMD EPYC).", "a learned potential's quench of 6 small cells in LAMMPS (82 atoms): 160 s on 4 vCPUs (AMD EPYC).", "r²SCAN relaxation, 6 runs (81 to 82 atoms): 17 to 96 s each on 16 vCPUs (AMD EPYC, Intel Xeon).", "r²SCAN single point, 6 runs (81 to 82 atoms): 6 to 12 s each on 16 vCPUs (AMD EPYC, Intel Xeon).", "HSE06 single point, 6 runs (81 to 82 atoms): 15 to 27 s each on 16 vCPUs (AMD EPYC, Intel Xeon)."]}